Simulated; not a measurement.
{"formula": "Cs3SrMn2F9", "space_group": "P-3m1", "property": "Bader charges", "method": {"name": "r²SCAN+U (U = 1.7 eV on Mn), with Bader's analysis of the density", "program": "our DFT code", "known_error": "In our tests on over 100 crystals, our DFT code's and VASP's mean charges of an element differed by 0.01 e in the median, and by about 0.3 e at most, in perchlorates, where our DFT code's match a calculation with all the electrons."}, "notes": ["A Bader charge is not an oxidation state: in a salt it's usually smaller, and in an alloy it also counts how the atoms share the space.", "Our own script averages the atoms' charges, and gives any maximum of the density on a bond between two like atoms of a non-metal or metalloid to those atoms.", "The remaining notes are on the crystal's structure and ground state.", "In our tests on five chlorides and bromides, the gap in r²SCAN with a U was up to 1.5 eV too narrow. We have tested no fluoride, whose gap may be several eV too narrow.", "r²SCAN+U can choose the wrong magnetic order, or give one to a crystal that really has none."], "caution": "The crystal's structure or ground state is in some doubt; see the notes after the results.", "values": {"mean_charges_e": {"Cs": 0.91, "Sr": 1.69, "Mn": 1.64, "F": -0.86}, "mean_basin_volumes_Å3": {"Cs": 31.5, "Sr": 16.2, "Mn": 10.1, "F": 15.1}}, "structure": {"cell": {"a": 6.304, "c": 7.748}, "sites": [["Cs", "1a", 0, 0, 0], ["Cs", "2d", "1/3", "2/3", 0.3277], ["Sr", "1b", 0, 0, 0.5], ["Mn", "2d", "1/3", "2/3", 0.845], ["F", "3e", 0.5, 0, 0], ["F", "6i", 0.1769, 0.8231, 0.6823]], "relaxed_in": "r²SCAN+U (U = 1.7 eV on Mn)", "starting_structure": "a calculated one from the Alexandria database"}, "ground_state": {"method": "r²SCAN+U", "program": "our DFT code", "energy_above_hull_meV_per_atom": 11, "magnetic_order": "antiferromagnetic"}, "notes_on_the_results": {"notes": ["The remaining notes are on the crystal's structure and ground state.", "In rougher runs, whose k-points may differ, another magnetic order lies only 3.0 meV per Mn above the one that is given, and has a gap in r²SCAN+U that is about 0.3 eV narrower."]}, "run_times": {"this_property": ["Our DFT code, r²SCAN+U single point with Bader charges (15 atoms, 144 k-points, spin-polarised): 1.8 min on 4 vCPUs (Intel Xeon)."]}}